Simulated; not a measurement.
{"formula": "CuNi2Se3", "space_group": "P2_1/m", "property": "band gap", "method": {"name": "HSE06, without phonons or spin–orbit coupling", "program": "dft", "known_error": "In our tests HSE06 left no gap in two magnets that are measured to have one of about 1 eV or more."}, "notes": ["The calculation keeps the crystal's symmetry, so it could miss a gap that needs orbitals or charges to order, or atoms to pair.", "The remaining notes are on the crystal's structure and ground state.", "Without a U, r²SCAN+rVV10 can turn an insulating sulfide or selenide with moments into a metal, as r²SCAN did GaV₄S₈ in our tests, though most such metals had no gap in HSE06 either."], "caution": "The crystal's structure or ground state is in some doubt; see the notes after the results.", "structure": {"cell": {"a": 6.735, "b": 3.466, "c": 9.32, "beta": 102.09}, "sites": [["Cu", "2e", 0.1053, 0.25, 0.0836], ["Ni", "2e", 0.5616, 0.25, 0.4242], ["Ni", "2e", 0.7132, 0.25, 0.7032], ["Se", "2e", 0.0707, 0.25, 0.8188], ["Se", "2e", 0.2201, 0.25, 0.4764], ["Se", "2e", 0.4595, 0.25, 0.1765]], "relaxed_in": "r²SCAN+rVV10", "starting_structure": "a calculated one from the Open Quantum Materials Database"}, "values": {"band_gap_eV": 0.0, "sizes_of_the_largest_moments_within_atomic_spheres_μB": {"Ni": 1.05}}, "ground_state": {"method": "r²SCAN+rVV10", "program": "dft", "energy_above_hull_meV_per_atom": 129, "band_gap_eV": 0.0, "magnetic_order": "antiferromagnetic"}, "notes_on_the_results": {"notes": ["The remaining notes are on the crystal's structure and ground state.", "DFT often gives a metal weak moments that the real one lacks, so this one's may not be real."]}, "run_times": {"this_property": ["HSE06 single point with band energies, 2 runs (24 atoms, 48 k-points, bands at 8 k-points, spin-polarised): 3.9 to 5.1 min each on 32 vCPUs (Intel Xeon).", "PBEsol+U single point, 2 runs (24 atoms, 12 k-points, spin-polarised): 37 to 48 s each on 4 vCPUs (Intel Xeon).", "PBEsol+U search for the lowest filling of the orbitals (24 atoms, 12 k-points, spin-polarised, light settings): 2.9 min on 4 vCPUs (Intel Xeon).", "Together these used 5.1 vCPU-hours."]}}